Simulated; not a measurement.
{"what": "The passage of one Pd atom through monolayer h-BN with a single B vacancy.", "series": ["Metals through monolayer h-BN with a single B vacancy (the metal changes)", "Pd through monolayer h-BN with a single B vacancy, under biaxial tension (the strain changes)", "Pd through openings in monolayer h-BN (the opening changes)"], "method": "Plane-wave PAW DFT in our DFT code, with a smooth cutoff about 510 eV, Gaussian smearing of 0.01 eV, a dipole correction and a search for lower electronic states at each minimum and top. Structures, and every value that names no other method, are from r²SCAN+rVV10 on Γ alone, at its own lattice constant. The values of HSE06+rVV10, rev-vdW-DF2, RPBE are single points at those structures, and not their own minima or saddles. HSE06's rVV10 has our DFT code's own fitted damping. RPBE has no dispersion. The periodic cell is neutral, with one guest, and the sheet free-standing, with no substrate, metal film or field. Energies are static, with no zero-point or thermal terms, and with collinear spin and no spin–orbit coupling.", "search": "The learned potential PET-MAD-S 1.6 proposed the structures: it dropped the atom on up to ten spots of each face (or of one, where they're alike) and put it at 16 random places in the sheet, all within 2.3 Å of the defect's middle, and relaxed 5 ways through, of which 1 had its minima relaxed in DFT. The minima and tops given here were then relaxed in r²SCAN+rVV10, with every atom free and the cell fixed, the tops by a climbing elastic band. The atom was also dropped into the widest channel in r²SCAN+rVV10 itself. The path is the lowest over all those hops, which may be joined through copies by symmetry. Hops that looked far lower than the highest weren't climbed. No path was tried on which the atom stays behind in place of one of the sheet's, so a lower route may exist.", "lab_check": "The barriers are unchecked, as we found no measured one for a metal's passage through a known opening. Against related measurements, mostly on supported sheets or bulk crystals, r²SCAN+rVV10 missed two of our marks. Taking a top under the free atom's energy plus 0.3 eV as passable, it gave 4 of 5 reported outcomes (3 of them inferred with DFT's help), but not the only one that was blocked, Au at bilayer silica. For K on graphene it gave a binding 46% (0.46 eV) stronger, and a height just over 7% lower, than those on graphite, against marks of 25% and 7%. It met our marks on 6 bond lengths in graphene's holes (1.2% off on average; 4 are EXAFS fits of N-doped carbon powders) and on adatoms' sites and magnetism (5 of 6 right, but not Co's site).", "known_errors": "The search can miss a lower path or minimum. A second one, with other random starts and twice the effort, moved 5 of 58 random cases' barriers by over 0.1 eV: one down by 0.4 eV (53%), and four up by 8 to 14%. Another learned potential led DFT to a barrier over 0.1 eV lower in 2 of 27 (by 4 to 5%), and to such a deeper minimum in 1 of 28 (by 7% of its binding). Cells about twice as large moved 10 barriers by 0.05 eV on average (1.5% of their mean, but 45% of the smallest), and their binding energies by up to 7%, though the cases that depend most on the k-mesh weren't among them. In 4 cases VASP, on the same structures, differed by up to 0.02 eV in the barrier (at most 8%) and up to 0.13 eV in the binding energy (29% of that one).", "definitions": "A minimum counts if the guest has pulled none of the sheet's atoms from its place and lies within 3.1 Å of the defect's axis, or else only where no other was found. A landing is the lowest such one that an atom dropped from that side relaxed into, which can lie within the sheet, or at which the proposed paths stopped at over 0.5 Å from the middle on that side, if the way from there has the same top. A barrier is the path's top over that landing, so it leaves out the energy to get away again afterwards. The binding energy is the free atom's and the empty sheet's, less that of the deepest minimum that counts, which needn't lie on the path. A height is over the sheet's middle plane, as that lies about the atom. The solid metal is fcc Pd.", "empty_sheet": {"cell": "N36B35", "unstrained_lattice_constant_A": 2.499, "faces_are_alike": true, "widest_straight_channel_radius_to_the_nuclei_A": 1.56, "buckling_A": 0.51, "cell_moment_muB": {"r²SCAN+rVV10": 1.0, "HSE06+rVV10": 1.0, "rev-vdW-DF2": 1.0, "RPBE": 1.0}, "highest_filled_and_lowest_empty_level_from_the_upper_vacuum_eV": {"r²SCAN+rVV10": [-6.07, -4.8], "HSE06+rVV10": [-6.62, -4.47]}, "about": "This is the lowest form that was found from starts near the plain cut. One whose atoms have hopped to other sites could be lower.", "largest_move_as_the_opening_relaxed_A": 0.3}, "free_atom_moment_muB": {"r²SCAN+rVV10": 0.0, "HSE06+rVV10": 0.0, "rev-vdW-DF2": 0.0, "RPBE": 0.0}, "outcome": "In r²SCAN+rVV10 the opening holds the atom 4.6 eV more tightly than the perfect sheet does, so getting away costs more than passing.", "energies": {"barrier_from_above_eV": {"r²SCAN+rVV10": 1.57, "HSE06+rVV10": 1.65, "rev-vdW-DF2": 1.55, "RPBE": 1.65}, "binding_energy_eV": {"r²SCAN+rVV10": 5.91, "HSE06+rVV10": 5.51, "rev-vdW-DF2": 5.83, "RPBE": 4.97}, "top_over_the_free_atom_eV": {"r²SCAN+rVV10": -4.34, "HSE06+rVV10": -3.87, "rev-vdW-DF2": -4.29, "RPBE": -3.32}, "deepest_minimum_over_the_solid_metal_eV": {"r²SCAN+rVV10": -1.47}, "top_over_the_solid_metal_eV": {"r²SCAN+rVV10": 0.1}, "deepest_minimum_over_an_adatom_on_the_perfect_sheet_eV": {"r²SCAN+rVV10": -4.61, "HSE06+rVV10": -4.52, "rev-vdW-DF2": -4.73, "RPBE": -4.49}, "top_over_an_adatom_on_the_perfect_sheet_eV": {"r²SCAN+rVV10": -3.05, "HSE06+rVV10": -2.88, "rev-vdW-DF2": -3.18, "RPBE": -2.84}}, "agreement": {"barrier_from_above": "The 4 functionals span 0.10 eV (6% of r²SCAN+rVV10's value), and agree on the sign.", "binding_energy": "The 4 functionals span 0.94 eV (16% of r²SCAN+rVV10's value), and agree on the sign.", "top_over_the_free_atom": "The 4 functionals span 1.02 eV (24% of r²SCAN+rVV10's value), and agree on the sign."}, "rates": {"about": "log₁₀ of the passages a second of an atom at the upper landing, by Arrhenius's law with an assumed, and not calculated, attempt frequency of 10¹³ per second. It leaves out getting away on the far side, and the atom's leaving by easier ways.", "at_100_C": {"r²SCAN+rVV10": -8.2, "HSE06+rVV10": -9.3, "rev-vdW-DF2": -7.9, "RPBE": -9.3, "spread_in_decades": 1.4}, "at_400_C": {"r²SCAN+rVV10": 1.2, "HSE06+rVV10": 0.6, "rev-vdW-DF2": 1.4, "RPBE": 0.6, "spread_in_decades": 0.7}}, "landing_from_above": {"height_A": 1.3, "nearest_neighbours_A": {"N": [1.9, 1.97, 1.98]}, "guest_hirshfeld_moment_muB": 0.51, "guest_bader_charge_e": 0.82, "largest_move_of_a_sheet_atom_A": 1.01, "cell_moment_muB": {"r²SCAN+rVV10": 1.0, "HSE06+rVV10": 1.0, "rev-vdW-DF2": 1.0, "RPBE": 1.0}, "highest_filled_and_lowest_empty_level_from_the_upper_vacuum_eV": {"r²SCAN+rVV10": [-4.59, -4.1], "HSE06+rVV10": [-5.36, -3.7]}}, "top_of_the_path": {"height_A": -0.0, "nearest_neighbours_A": {"N": [1.85, 1.91, 1.91], "B": [2.4, 2.4]}, "guest_hirshfeld_moment_muB": 0.38, "guest_bader_charge_e": 0.79, "largest_move_of_a_sheet_atom_A": 1.04, "cell_moment_muB": {"r²SCAN+rVV10": 1.0, "HSE06+rVV10": 1.0, "rev-vdW-DF2": 1.0, "RPBE": 1.0}, "highest_filled_and_lowest_empty_level_from_the_upper_vacuum_eV": {"r²SCAN+rVV10": [-5.62, -4.77], "HSE06+rVV10": [-6.39, -4.54]}, "energy_of_bending_the_sheet_alone_eV": 1.11}, "path": {"about": "From above to below, in r²SCAN+rVV10. Energies count from the landing from above, and the images' include the smearing's entropy.", "steps": [{"minimum_eV": 0.0, "height_A": 1.3, "nearest_neighbours_A": {"N": [1.9, 1.97, 1.98]}}, {"hop": "climbed", "top_eV": 1.57, "images_height_A": [1.3, 1.26, 1.08, -0.0, -1.07, -1.25, -1.3], "images_eV": [0.0, 0.14, 0.4, 1.57, 0.41, 0.13, 0.0], "images_cell_moment_muB": [1.0, 1.0, 1.0, 1.0, 1.0, 1.0, 1.0]}, {"minimum_eV": 0.0, "height_A": -1.3, "nearest_neighbours_A": {"N": [1.9, 1.97, 1.98]}}], "crosses_this_far_from_the_axis_A": 0.3}, "structures": {"about": "Cartesian positions in Å, from r²SCAN+rVV10, of the guest and of 24 of the sheet's atoms about its way.", "cell": [[14.996, 0.0, 0.0], [-7.498, 12.987, 0.0], [0.0, 0.0, 14.0]], "empty": ["N 1.34 -0.78 0.00", "B -1.26 2.16 0.10", "N 0.02 1.59 0.26", "N -1.25 3.62 0.09", "B 1.22 -2.18 0.00", "N 2.50 -2.89 0.01", "B 2.50 0.03 0.00", "N 3.75 -0.72 -0.01", "B 1.28 2.18 0.10", "N 2.52 1.46 0.01", "B 0.00 4.34 0.08", "N 1.26 3.63 0.08", "B 3.74 -2.16 0.00", "B 3.76 2.18 0.00", "N -3.76 -0.73 -0.09", "B -3.75 -2.17 -0.08", "N -2.51 -2.91 -0.08", "B -2.50 0.01 -0.10", "N -1.37 -0.81 -0.26", "B -3.75 2.16 0.00", "N -2.50 1.44 0.00", "B 0.00 -4.35 0.00", "B -1.25 -2.20 -0.10", "N -0.01 -2.91 -0.02"], "landing_from_above": ["Pd 0.05 -0.02 1.73", "N 1.41 -0.81 0.67", "B -1.25 2.21 0.39", "N 0.03 1.68 0.73", "N -1.25 3.62 0.07", "B 1.26 -2.20 0.35", "N 2.50 -2.89 0.07", "B 2.54 0.01 0.34", "N 3.76 -0.72 0.06", "B 1.27 2.23 0.35", "N 2.51 1.46 0.30", "B 0.00 4.34 -0.03", "N 1.26 3.64 0.02", "B 3.75 -2.16 0.00", "B 3.75 2.17 0.07", "N -3.77 -0.73 0.06", "B -3.76 -2.17 -0.03", "N -2.52 -2.91 0.02", "B -2.54 -0.03 0.39", "N -1.45 -0.87 0.75", "B -3.73 2.16 0.13", "N -2.49 1.44 0.36", "B 0.00 -4.33 0.08", "B -1.30 -2.22 0.36", "N -0.01 -2.90 0.31"], "top_of_the_path": ["Pd 0.00 -0.25 0.00", "N 1.48 -0.88 1.03", "B -1.28 2.19 -0.20", "N 0.00 1.60 0.00", "N -1.26 3.63 -0.13", "B 1.32 -2.20 0.46", "N 2.54 -2.92 0.31", "B 2.57 -0.03 0.63", "N 3.81 -0.74 0.41", "B 1.28 2.19 0.20", "N 2.50 1.43 0.43", "B 0.00 4.33 0.00", "N 1.26 3.63 0.14", "B 3.79 -2.18 0.32", "B 3.75 2.16 0.31", "N -3.81 -0.74 -0.41", "B -3.79 -2.18 -0.32", "N -2.54 -2.92 -0.31", "B -2.57 -0.03 -0.63", "N -1.48 -0.87 -1.03", "B -3.75 2.16 -0.30", "N -2.50 1.43 -0.43", "B 0.00 -4.27 0.00", "B -1.32 -2.20 -0.46", "N 0.00 -2.78 0.00"]}, "run_times": ["relaxation with r²SCAN+rVV10 in our DFT code (2 atoms): 4 s on 8 vCPUs (AMD EPYC).", "starting structures, relaxed by the learned potential PET-MAD-S 1.6 (71 atoms): 75 s on 4 vCPUs (AMD EPYC).", "r²SCAN+rVV10 relaxations in our DFT code, with searches for lower electronic states, 17 runs (71 to 72 atoms): 71 to 225 s each on 16 vCPUs (AMD EPYC, Intel Xeon).", "a search for resting places and paths, by the learned potential PET-MAD-S 1.6 (72 atoms): 658 s on 8 vCPUs (AMD EPYC).", "r²SCAN+rVV10 climbing elastic band in our DFT code, with a search for lower electronic states at its top (72 atoms): 709 s on 16 vCPUs (AMD EPYC).", "single points in our DFT code, with searches for lower electronic states, by r²SCAN+rVV10, rev-vdW-DF2, RPBE, 4 runs (1 to 72 atoms): 103 to 225 s each on 16 vCPUs (AMD EPYC, Intel Xeon).", "HSE06+rVV10 single point in our DFT code, started from r²SCAN+rVV10's, with searches for lower electronic states, 4 runs (1 to 72 atoms): 21 to 30 s each on one H200.", "single points in our DFT code, with searches for lower electronic states, by r²SCAN+rVV10 (71 atoms): 53 s on 16 vCPUs (AMD EPYC).", "r²SCAN+rVV10 relaxation of the solid metal in our DFT code (1 atoms): 19 s on 8 vCPUs (AMD EPYC)."]}